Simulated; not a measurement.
{"formula": "Sc3Ir7B2", "space_group": "Cmmm", "property": "plasma frequency and Fermi velocity", "method": {"name": "r²SCAN", "program": "The DFT code and BoltzTraP2 26.3.1", "known_error": "In our tests on 28 metals, its plasma frequencies missed the measured ones by 13% in the median and were mostly too high, most of all in the magnets Fe and FeSn, at 1.7 and 2.6 times the measured."}, "notes": ["BoltzTraP2 interpolated the bands from 546 irreducible k-points. The sums over the Fermi surface are at 300 K, without spin–orbit coupling. The plasma frequency is Drude's, unscreened. All electrons are taken to have one mean free path λ, which isn't calculated. Correlations that make electrons heavier are left out."], "values": {"plasma_frequency_eV": 2.71, "rms_fermi_velocity_1e5_m_per_s": 2.97, "resistivity_times_mean_free_path_1e-16_ohm_m2": 21.2, "lowest_plasma_frequency_eV": 2.06, "highest_plasma_frequency_eV": 3.11, "resistivity_times_mean_free_path_along_best_axis_1e-16_ohm_m2": 17.2, "resistivity_times_mean_free_path_along_worst_axis_1e-16_ohm_m2": 33.2}, "structure": {"cell": {"a": 4.086, "b": 20.617, "c": 4.102}, "sites": [["Sc", "2a", 0, 0, 0], ["Sc", "4i", 0, 0.1917, 0], ["Ir", "2c", 0.5, 0, 0.5], ["Ir", "4i", 0, 0.4068, 0], ["Ir", "4j", 0, 0.0966, 0.5], ["Ir", "4j", 0, 0.2934, 0.5], ["B", "4j", 0, 0.3913, 0.5]], "relaxed_in": "r²SCAN", "starting_structure": "a calculated one from the Alexandria database"}, "ground_state": {"method": "r²SCAN", "program": "dft", "energy_above_hull_meV_per_atom": 107, "magnetic_order": "none"}, "notes_on_the_results": {"notes": ["The plasma frequency is 3.11 eV along c, 2.85 along a and 2.06 along b, with a root mean square of 2.71. On their own k-mesh, these sums have 0.46 states per eV and atom at the Fermi level.", "The resistivity times λ is 17.2 × 10⁻¹⁶ Ω m² along c, 18.8 along a and 33.2 along b, with a harmonic mean of 21.2."]}, "run_times": {"this_property": ["r²SCAN single point with band energies, 5 runs (12 atoms, 240 k-points): from 12 s (bands at 96 k-points) to 48 s (bands at 546 k-points) on 16 vCPUs (Intel Xeon), summing to 2.4 min.", "BoltzTraP2, band interpolation and Boltzmann transport, 3 runs (12 atoms, 5 bands): from 2 s (96 irreducible k-points) to 5 s (546 irreducible k-points) on 4 vCPUs (AMD EPYC), summing to 10 s.", "Together these used 39 vCPU-minutes."]}}